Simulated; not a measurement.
{"formula": "C3H12CuN2O9S", "space_group": "P-1", "property": "effective masses", "method": {"name": "r²SCAN+rVV10 without spin–orbit coupling or phonons, as the bare bands' conductivity masses, averaged over each edge's carriers at 300 K", "program": "The DFT code and BoltzTraP2 26.3.1"}, "notes": ["A carrier's mass is the harmonic mean over directions.", "The distance to the next band is the least at one k-point, among the states within 0.1 eV of the edge.", "A density-of-states mass is that of one band with both spins which would hold as many carriers.", "The moments are held in their order, which a real crystal may have lost at 300 K. Another order, even of nearly the same energy, can halve or double a heavy mass.", "Values are capped at 50 mₑ. A heavier mass is only rough, and the interpolation's noise can make it far too light.", "Coordinates of k are in the reciprocal axes of the conventional cell.", "The remaining notes are on the crystal's structure and ground state.", "r²SCAN binds monovalent Cu in oxides too weakly against divalent Cu and the metal, by about 0.1 eV for each Cu atom in our test against measurement. So it makes Cu₂O unstable against CuO and Cu, though the real one is stable.", "Without a U, the gap in r²SCAN+rVV10 of a compound with moments on an open d shell can be several times too narrow.", "r²SCAN+rVV10 can choose the wrong magnetic order, or give one to a crystal that really has none."], "caution": "Some of these results are doubtful; see the notes after them.", "values": {"electron_mass_mₑ": "over 50", "electron_masses_by_direction_mₑ": {"at 5° from [1−10]": 41, "at 3° from [110]": "over 50", "at 3° from the normal to the ab plane": "over 50"}, "electron_density_of_states_mass_mₑ": 12, "effective_density_of_conduction_states_at_300_K_per_cm3": 1.1e+21, "conduction_bottom_at": "zone-boundary point k = (0.5, 0, 0)", "distance_to_the_next_conduction_band_of_its_spin_eV": 0.02, "distance_to_the_conduction_bottom_of_the_other_spin_eV": 2.47, "hole_mass_mₑ": 25, "hole_masses_by_direction_mₑ": {"along c": 9.0, "at 6° from [1−10]": "over 50", "at 13° from [110]": "over 50"}, "hole_density_of_states_mass_mₑ": 9.9, "effective_density_of_valence_states_at_300_K_per_cm3": 7.8e+20, "valence_top_at": "zone-boundary point k = (0, 0.5, 0)", "distance_to_the_next_valence_band_of_its_spin_eV": 0.35, "distance_to_the_valence_top_of_the_other_spin_eV": 0.56}, "structure": {"cell": {"a": 6.73, "b": 7.064, "c": 12.169, "alpha": 79.24, "beta": 77.63, "gamma": 63.52}, "sites": [["N", "2i", 0.1721, 0.3818, 0.1292], ["N", "2i", 0.4352, 0.267, 0.8543], ["H", "2i", 0.1067, 0.328, 0.0806], ["H", "2i", 0.1254, 0.7076, 0.6458], ["H", "2i", 0.1402, 0.594, 0.5426], ["H", "2i", 0.1009, 0.7439, 0.2441], ["H", "2i", 0.2627, 0.2457, 0.5583], ["H", "2i", 0.2557, 0.2843, 0.193], ["H", "2i", 0.3504, 0.301, 0.4339], ["H", "2i", 0.3377, 0.9868, 0.3638], ["H", "2i", 0.3566, 0.5129, 0.2361], ["H", "2i", 0.3572, 0.4087, 0.8089], ["H", "2i", 0.3614, 0.1645, 0.8786], ["H", "2i", 0.4157, 0.7757, 0.442], ["Cu", "1a", 0, 0, 0], ["Cu", "1b", 0, 0, 0.5], ["C", "2i", 0.1588, 0.5761, 0.1062], ["C", "2i", 0.2466, 0.6483, 0.186], ["C", "2i", 0.3578, 0.7908, 0.1286], ["O", "2i", 0.0441, 0.7218, 0.5829], ["O", "2i", 0.0716, 0.6963, 0.0226], ["O", "2i", 0.1837, 0.0526, 0.6373], ["O", "2i", 0.2418, 0.9867, 0.8337], ["O", "2i", 0.2551, 0.9606, 0.07], ["O", "2i", 0.2659, 0.703, 0.738], ["O", "2i", 0.2892, 0.8741, 0.4013], ["O", "2i", 0.3219, 0.3436, 0.5103], ["O", "2i", 0.4444, 0.1683, 0.3108], ["S", "2i", 0.3087, 0.8951, 0.7257]], "relaxed_in": "r²SCAN+rVV10", "starting_structure": "a measured one from the Crystallography Open Database"}, "ground_state": {"method": "r²SCAN+rVV10", "program": "dft", "energy_above_hull_meV_per_atom": 94, "magnetic_order": "ferromagnetic", "kind_of_order_is_decided_in_this_method": false}, "notes_on_the_results": {"notes": ["Electrons, whose edge lies at the zone-boundary point k = (0.5, 0, 0): 41.1 mₑ at 5° from [1−10], 210 at 3° from [110] and 2300 at 3° from the normal to the ab plane, with a harmonic mean of 100. Their density-of-states mass, that of one band with both spins which would hold as many carriers as all their valleys do, is 12.3 mₑ. At the edge's own wavevector, the next band of its spin lies 0.06 eV higher. Among the states within 0.1 eV of the edge, that vertical distance falls to about 0.02 eV. The other spin's edge lies about 2.47 eV higher.", "The valence band comes within 0.02 eV of its top at the zone-boundary point k = (0.5, 0, 0) too.", "Holes, whose edge lies at the zone-boundary point k = (0, 0.5, 0): 9.00 mₑ along c, 150 at 6° from [1−10] and 780 at 13° from [110], with a harmonic mean of 25.2. Their band comes within 0.02 eV of that edge at the zone-boundary point k = (0.5, 0, 0), where the gap counts as direct. Their density-of-states mass, that of one band with both spins which would hold as many carriers as all their valleys do, is 9.89 mₑ. At the edge's own wavevector, the next band of its spin lies 0.46 eV lower. Among the states within 0.1 eV of the edge, that vertical distance falls to about 0.35 eV. The other spin's edge lies about 0.56 eV lower.", "HSE06 puts a band edge in another valley, so the masses may differ from these.", "The gap of these bands, 1.45 eV, is well under HSE06's, 4.29, but HSE06 can overstate the gaps of such compounds, so either may be the nearer.", "The remaining notes are on the crystal's structure and ground state.", "The magnetic order is undecided, since the lowest states are too close to rank with confidence."], "on_the_method": {"known_error": "We have no test on magnets or on bands as narrow as its electrons' and holes', whose masses depend strongly on the functional, and whose real carriers often hop as small polarons."}}, "run_times": {"this_property": ["r²SCAN+rVV10 single point with band energies, 4 runs (56 atoms, 96 k-points, spin-polarised): from 58 s (bands at 56 k-points) to 3.5 min (bands at 320 k-points) on 16 vCPUs (AMD EPYC), summing to 9.2 min.", "BoltzTraP2, band interpolation and Boltzmann transport (56 atoms, 4 bands, 321 irreducible k-points): 3 s on 4 vCPUs (AMD EPYC).", "Together these used 2.5 vCPU-hours."]}}